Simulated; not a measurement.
{"material": "Pt₅Ga₃ on Si(110)", "family": "metallic compounds on silicon and germanium", "design": {"semiconductor": "Si", "face": "(110)", "contact": "Pt5Ga3"}, "name": "Pt₅Ga₃ on Si(110)", "semiconductor": "Si", "semiconductor_face": "(110)", "contact": "Pt5Ga3", "contact_structure": "relaxed from COD 1523253", "contact_space_group": "Cmmm", "spin": "none, so any magnetic order is left out", "terminating_element": null, "segregated_element": null, "method": "Periodic cells of alternating semiconductor and contact, each with two interfaces and its own orientation of the contact, which takes the strain. The learned potential PET-MAD chose each cell's endings and arrangement. Our DFT code then relaxed all but the semiconductor's middle in r²SCAN (PAW, 480 eV). A barrier joins r²SCAN's Fermi level to the bulk's HSE06 band edges through the electrostatic potential in that middle, with spin–orbit coupling in the valence edge. It and the interface energy are means of the cell's two interfaces. The interface energy is against the bulk semiconductor and the strained contact, whose strain energy is the learned potential's, at the chemical potentials given, which are in the middle of any range that is left free, and against the pure element for any added atoms. That with no reservoir has each cell at the potentials that favour it least, of those that the two crystals allow. A relaxation has settled once its forces are under 0.12 eV/Å and the next step promises under 0.03 eV, or once they are under 0.35 eV/Å and two steps have gained under 0.03 eV.", "check_against_measurements": {"summary": "This method failed its comparison with measurements on such contacts. Against published barriers of 12 compound contacts on Si and Ge, half of them sputtered nitrides and most with one reading, it was 0.30 eV off (root mean square). The difference between two contacts was 0.36 eV off, which is worse than the 0.26 eV of predicting none, and had the right sign in only 7 of 18 pairs that differ by 0.2 eV or more. Three of the nitrides, including the worst miss, had an amorphous layer at the interface, which the calculation lacks, but it fails without them too. SiGe and interface energies are unchecked. So these values are this method's, and aren't known to be a real contact's.", "properties": {}}, "notes": ["every interface is clean and at 0 K; the search lets the outer 3 to 4 Å of each crystal mix, which for a reactive metal can take up most or all of the contact, as that may be only 11 Å thick", "the search is short and can miss the lowest arrangement, and the barriers have no image lowering or band bending", "the k-mesh is shifted to leave out the zone's centre, so states at a band's very edge aren't sampled; a negative barrier means that the Fermi level lies in the band, and its size is rough", "VASP supplied the band edges' small steps from the k-mesh to the true extrema, and the spin–orbit shift"], "caution": "Some of these results are doubtful; see the notes after them.", "electron_barrier_eV": 0.71, "hole_barrier_eV": 0.41, "hse06_band_gap_eV": 1.12, "interface_energy_J_per_m2": -0.83, "interface_energy_with_no_reservoir_J_per_m2": -0.1, "values_are": "means over the cells", "cells_without_a_result": 0, "barrier_standard_error_eV": 0.1, "barrier_standard_error_is": "from the 0.14 eV by which such a contact's cells usually scatter", "chemical_potentials_against_the_elements_eV": {"Si": 0.0, "Pt": -0.47, "Ga": -0.78}, "cells": [{"contact_face": "(201)", "contact_strains_percent": [-0.1, -4.2], "area_angstrom2": 41.8, "formula": "Ga12Pt28Si53", "electron_barrier_eV": 0.78, "hole_barrier_eV": 0.33, "interface_energy_J_per_m2": -0.97, "rough_electron_barriers_at_the_semiconductors_upper_and_lower_faces_from_the_field_in_its_middle_eV": [0.86, 0.71], "k_mesh": [4, 4, 1], "largest_force_eV_per_angstrom": 0.097, "relaxation_settled": true, "thickest_mixed_layer_angstrom": 4.4, "contact_atoms": 40, "contact_atoms_over_3.6_angstrom_from_the_semiconductors": 15, "structure_from_the_learned_potential": {"lattice_angstrom": [[3.846, 5.44, 0.0], [-3.846, 5.44, 0.0], [1.227, 3.462, 39.191]], "species": ["Ga", "Pt", "Pt", "Ga", "Pt", "Ga", "Pt", "Si", "Si", "Pt", "Pt", "Si", "Pt", "Si", "Pt", "Si", "Si", "Si", "Si", "Si", "Si", "Si", "Si", "Si", "Si", "Si", "Si", "Si", "Si", "Si", "Si", "Si", "Si", "Si", "Si", "Si", "Si", "Si", "Si", "Si", "Si", "Si", "Si", "Si", "Si", "Si", "Si", "Si", "Si", "Si", "Si", "Si", "Si", "Si", "Si", "Si", "Si", "Si", "Si", "Pt", "Pt", "Pt", "Pt", "Si", "Si", "Pt", "Si", "Pt", "Pt", "Si", "Si", "Ga", "Pt", "Pt", "Ga", "Ga", "Pt", "Pt", "Ga", "Pt", "Pt", "Ga", "Ga", "Pt", "Pt", "Pt", "Ga", "Pt", "Pt", "Ga", "Ga", "Pt", "Pt"], "cartesian_positions_angstrom": [[-1.007, 5.938, -16.469], [2.98, 6.302, -16.336], [-1.696, 3.596, -15.843], [0.946, 4.365, -15.13], [-2.508, 7.316, -14.804], [0.213, 10.089, -14.628], [0.445, 6.898, -14.644], [-0.979, 1.944, -14.208], [-1.286, 6.261, -13.075], [2.164, 5.29, -12.989], [-1.847, 3.946, -12.875], [-0.766, 1.963, -11.762], [1.652, 2.601, -11.723], [0.172, 4.519, -11.672], [0.528, 7.196, -11.642], [-0.103, 9.543, -11.634], [-2.008, 6.852, -9.698], [1.979, 6.806, -9.596], [-0.046, 5.534, -9.586], [0.003, 10.786, -9.604], [1.9, 2.722, -7.729], [-1.888, 2.751, -7.699], [0.015, 4.118, -7.676], [-0.0, 9.481, -7.672], [-1.931, 6.808, -5.787], [1.938, 6.804, -5.779], [-3.844, 5.432, -5.77], [0.002, 5.461, -5.758], [0.0, 9.519, -3.846], [0.0, 4.08, -3.846], [1.923, 2.72, -3.846], [-1.923, 2.72, -3.846], [-1.923, 6.8, -1.923], [1.923, 6.8, -1.923], [-3.846, 5.44, -1.923], [0.0, 5.44, -1.923], [0.0, 9.519, 0.0], [0.0, 4.08, 0.0], [-1.923, 8.159, 0.0], [-1.923, 2.72, 0.0], [-1.923, 6.8, 1.923], [1.923, 6.8, 1.923], [-3.846, 5.44, 1.923], [0.0, 5.44, 1.923], [0.0, 9.519, 3.846], [0.0, 4.08, 3.846], [-1.923, 8.159, 3.846], [-1.923, 2.72, 3.846], [-1.923, 6.731, 5.717], [1.914, 6.847, 5.802], [-3.888, 5.447, 5.768], [0.032, 5.425, 5.796], [-1.886, 2.858, 7.697], [1.891, 2.612, 7.613], [-0.099, 9.5, 7.67], [0.08, 4.168, 7.81], [-1.686, 6.779, 9.612], [2.97, 4.955, 9.726], [1.986, 7.261, 9.792], [0.32, 5.394, 9.837], [-2.678, 3.877, 11.034], [0.24, 1.197, 10.976], [2.092, 3.357, 11.213], [0.015, 7.276, 11.48], [-0.41, 3.476, 11.482], [0.583, 5.316, 12.724], [-2.562, 4.667, 13.346], [-1.917, 6.921, 13.383], [-1.002, 1.526, 13.503], [2.737, 4.523, 13.483], [0.34, 3.408, 14.177], [0.408, 7.251, 14.417], [-1.712, 3.51, 15.361], [2.257, 3.367, 15.57], [-1.952, 6.08, 15.838], [2.579, 6.023, 15.922], [0.348, 6.998, 16.889], [0.344, 9.919, 17.248], [0.246, 4.544, 16.9], [0.296, 2.085, 17.32], [2.286, 5.906, 18.656], [-1.918, 3.054, 18.595], [-1.31, 8.545, 18.582], [-1.622, 5.963, 18.611], [0.266, 4.147, 19.478], [0.342, 7.046, 20.182], [0.305, 1.673, 19.995], [0.379, 10.019, 20.23], [-1.701, 8.487, 21.256], [2.011, 5.666, 21.462], [-1.329, 5.56, 21.343], [-1.539, 2.93, 21.507], [0.433, 1.236, 22.564]]}, "structure_relaxed_in_r2scan": {"lattice_angstrom": [[3.846, 5.44, 0.0], [-3.846, 5.44, 0.0], [1.338, 3.542, 39.195]], "species": ["Ga", "Pt", "Pt", "Ga", "Pt", "Ga", "Pt", "Si", "Si", "Pt", "Pt", "Si", "Pt", "Si", "Pt", "Si", "Si", "Si", "Si", "Si", "Si", "Si", "Si", "Si", "Si", "Si", "Si", "Si", "Si", "Si", "Si", "Si", "Si", "Si", "Si", "Si", "Si", "Si", "Si", "Si", "Si", "Si", "Si", "Si", "Si", "Si", "Si", "Si", "Si", "Si", "Si", "Si", "Si", "Si", "Si", "Si", "Si", "Si", "Si", "Pt", "Pt", "Pt", "Pt", "Si", "Si", "Pt", "Si", "Pt", "Pt", "Si", "Si", "Ga", "Pt", "Pt", "Ga", "Ga", "Pt", "Pt", "Ga", "Pt", "Pt", "Ga", "Ga", "Pt", "Pt", "Pt", "Ga", "Pt", "Pt", "Ga", "Ga", "Pt", "Pt"], "cartesian_positions_angstrom": [[-1.002, 5.891, -16.42], [2.941, 6.09, -16.132], [-1.547, 3.55, -15.852], [0.964, 4.377, -15.089], [-2.497, 7.336, -14.861], [0.147, 9.748, -14.633], [0.474, 6.958, -14.598], [-0.892, 1.961, -14.137], [-1.327, 6.351, -13.07], [2.164, 5.291, -12.979], [-1.828, 4.024, -12.912], [-0.808, 2.031, -11.736], [1.618, 2.64, -11.631], [0.176, 4.6, -11.685], [0.533, 7.235, -11.695], [-0.098, 9.566, -11.618], [-2.023, 6.821, -9.649], [1.97, 6.818, -9.594], [-0.046, 5.544, -9.57], [-0.014, 10.788, -9.579], [1.897, 2.718, -7.707], [-1.886, 2.754, -7.69], [0.02, 4.122, -7.668], [-0.004, 9.47, -7.66], [-1.936, 6.802, -5.777], [1.941, 6.807, -5.778], [-3.846, 5.424, -5.768], [0.004, 5.464, -5.758], [0.0, 9.519, -3.846], [0.0, 4.08, -3.846], [1.923, 2.72, -3.846], [-1.923, 2.72, -3.846], [-1.923, 6.8, -1.923], [1.923, 6.8, -1.923], [-3.846, 5.44, -1.923], [0.0, 5.44, -1.923], [0.0, 9.519, 0.0], [0.0, 4.08, 0.0], [-1.923, 8.159, 0.0], [-1.923, 2.72, 0.0], [-1.923, 6.8, 1.923], [1.923, 6.8, 1.923], [-3.846, 5.44, 1.923], [0.0, 5.44, 1.923], [0.0, 9.519, 3.846], [0.0, 4.08, 3.846], [-1.923, 8.159, 3.846], [-1.923, 2.72, 3.846], [-1.95, 6.734, 5.704], [1.889, 6.871, 5.802], [-3.919, 5.462, 5.753], [0.015, 5.448, 5.772], [-1.939, 2.903, 7.686], [1.844, 2.642, 7.58], [-0.147, 9.526, 7.659], [0.038, 4.188, 7.758], [-1.812, 6.779, 9.552], [2.963, 4.937, 9.745], [1.845, 7.348, 9.797], [0.29, 5.421, 9.808], [-3.08, 3.835, 11.5], [0.093, 1.266, 10.918], [1.895, 3.308, 11.168], [-0.202, 7.149, 11.49], [-0.659, 3.619, 11.098], [0.424, 5.184, 12.744], [-1.861, 4.504, 13.42], [-1.956, 6.858, 13.374], [-1.01, 1.391, 13.545], [2.849, 4.518, 13.202], [0.443, 3.267, 14.225], [0.452, 7.215, 14.405], [-1.578, 3.376, 15.485], [2.481, 3.441, 15.362], [-1.867, 6.033, 15.891], [2.624, 5.99, 15.967], [0.372, 6.97, 16.89], [0.41, 9.883, 17.279], [0.394, 4.513, 16.893], [0.404, 2.057, 17.282], [2.335, 5.928, 18.713], [-1.886, 3.02, 18.64], [-1.191, 8.519, 18.685], [-1.546, 5.98, 18.68], [0.324, 4.098, 19.438], [0.427, 6.937, 20.342], [0.386, 1.651, 19.968], [0.46, 9.995, 20.236], [-1.627, 8.486, 21.288], [2.068, 5.573, 21.61], [-1.208, 5.448, 21.461], [-1.444, 2.899, 21.51], [0.562, 1.158, 22.457]]}}, {"contact_face": "(110)", "contact_strains_percent": [-0.9, -2.8], "area_angstrom2": 41.8, "formula": "Ga12Pt28Si52", "electron_barrier_eV": 0.63, "hole_barrier_eV": 0.49, "interface_energy_J_per_m2": -0.68, "k_mesh": [4, 4, 1], "largest_force_eV_per_angstrom": 0.1, "relaxation_settled": true, "thickest_mixed_layer_angstrom": 5.6, "contact_atoms": 40, "contact_atoms_over_3.6_angstrom_from_the_semiconductors": 15, "structure_from_the_learned_potential": {"lattice_angstrom": [[3.846, 5.44, 0.0], [-3.846, 5.44, 0.0], [2.102, -2.341, 38.692]], "species": ["Ga", "Ga", "Pt", "Pt", "Pt", "Pt", "Ga", "Ga", "Pt", "Pt", "Pt", "Pt", "Si", "Si", "Pt", "Si", "Si", "Pt", "Si", "Si", "Si", "Si", "Si", "Si", "Si", "Si", "Si", "Si", "Si", "Si", "Si", "Si", "Si", "Si", "Si", "Si", "Si", "Si", "Si", "Si", "Si", "Si", "Si", "Si", "Si", "Si", "Si", "Si", "Si", "Si", "Si", "Si", "Si", "Si", "Si", "Si", "Si", "Si", "Si", "Pt", "Si", "Pt", "Si", "Si", "Pt", "Pt", "Si", "Pt", "Si", "Si", "Pt", "Ga", "Pt", "Ga", "Pt", "Si", "Ga", "Pt", "Pt", "Ga", "Pt", "Pt", "Ga", "Ga", "Pt", "Pt", "Pt", "Pt", "Ga", "Ga", "Pt", "Pt"], "cartesian_positions_angstrom": [[2.067, 5.105, -16.594], [-2.045, 5.107, -16.603], [1.884, 7.957, -16.482], [-1.872, 7.918, -16.537], [0.01, 6.122, -15.537], [0.01, 0.923, -15.359], [0.025, 3.403, -14.965], [0.001, 8.574, -14.64], [-1.934, 4.806, -13.926], [1.951, 4.813, -13.917], [-1.966, 7.567, -13.178], [1.99, 7.571, -13.178], [0.013, 6.239, -12.997], [0.015, 0.406, -12.969], [0.002, 4.215, -11.772], [2.103, 3.252, -11.133], [-2.1, 3.249, -11.134], [0.017, 1.436, -10.879], [0.002, 10.078, -10.167], [0.008, 5.404, -9.748], [1.851, 6.908, -9.579], [-1.827, 6.91, -9.573], [0.006, 9.492, -7.787], [0.005, 4.101, -7.728], [-1.908, 2.72, -7.621], [1.918, 2.721, -7.62], [-1.922, 6.786, -5.738], [1.932, 6.785, -5.739], [-3.842, 5.429, -5.824], [0.003, 5.438, -5.783], [0.0, 9.519, -3.846], [0.0, 4.08, -3.846], [1.923, 2.72, -3.846], [-1.923, 2.72, -3.846], [-1.923, 6.8, -1.923], [1.923, 6.8, -1.923], [-3.846, 5.44, -1.923], [0.0, 5.44, -1.923], [0.0, 9.519, 0.0], [0.0, 4.08, 0.0], [-1.923, 8.159, 0.0], [-1.923, 2.72, 0.0], [-1.923, 6.8, 1.923], [1.923, 6.8, 1.923], [-3.846, 5.44, 1.923], [0.0, 5.44, 1.923], [0.0, 9.519, 3.846], [0.0, 4.08, 3.846], [-1.923, 8.159, 3.846], [-1.923, 2.72, 3.846], [-1.951, 6.747, 5.761], [1.946, 6.831, 5.786], [-3.879, 5.402, 5.816], [0.025, 5.49, 5.708], [0.05, 4.119, 7.568], [-1.876, 2.756, 7.728], [-1.946, 8.052, 7.704], [-0.032, 9.462, 7.791], [0.424, 5.427, 9.475], [2.244, 7.071, 9.78], [0.803, 1.888, 9.827], [-0.609, 7.527, 9.947], [-0.429, 10.22, 10.028], [-1.006, 3.683, 10.92], [1.384, 3.873, 11.148], [-2.359, 5.584, 11.326], [0.76, 7.386, 11.909], [2.748, 6.087, 12.445], [0.798, 2.078, 12.862], [-0.697, 5.946, 13.121], [-1.812, 3.465, 13.296], [-0.403, 9.44, 13.762], [0.83, 4.293, 13.926], [2.22, 6.623, 14.821], [-1.638, 7.329, 14.843], [-1.795, 4.905, 15.31], [0.35, 3.19, 16.255], [0.342, 5.935, 16.321], [0.18, 0.563, 16.478], [0.112, 8.531, 16.458], [-1.677, 4.082, 17.55], [2.122, 4.246, 17.741], [2.132, 6.998, 18.035], [-1.778, 7.104, 18.074], [0.068, 5.816, 19.147], [-3.556, 5.798, 19.282], [0.233, 8.532, 19.391], [0.168, 3.108, 19.434], [-1.722, 4.545, 20.549], [2.117, 4.485, 20.473], [2.099, 7.051, 20.769], [-1.718, 7.219, 20.97]]}, "structure_relaxed_in_r2scan": {"lattice_angstrom": [[3.846, 5.44, 0.0], [-3.846, 5.44, 0.0], [2.094, -1.822, 38.711]], "species": ["Ga", "Ga", "Pt", "Pt", "Pt", "Pt", "Ga", "Ga", "Pt", "Pt", "Pt", "Pt", "Si", "Si", "Pt", "Si", "Si", "Pt", "Si", "Si", "Si", "Si", "Si", "Si", "Si", "Si", "Si", "Si", "Si", "Si", "Si", "Si", "Si", "Si", "Si", "Si", "Si", "Si", "Si", "Si", "Si", "Si", "Si", "Si", "Si", "Si", "Si", "Si", "Si", "Si", "Si", "Si", "Si", "Si", "Si", "Si", "Si", "Si", "Si", "Pt", "Si", "Pt", "Si", "Si", "Pt", "Pt", "Si", "Pt", "Si", "Si", "Pt", "Ga", "Pt", "Ga", "Pt", "Si", "Ga", "Pt", "Pt", "Ga", "Pt", "Pt", "Ga", "Ga", "Pt", "Pt", "Pt", "Pt", "Ga", "Ga", "Pt", "Pt"], "cartesian_positions_angstrom": [[2.016, 4.637, -16.65], [-1.981, 4.621, -16.639], [1.873, 7.534, -16.308], [-1.847, 7.53, -16.285], [0.016, 5.61, -15.511], [0.014, 0.33, -15.46], [0.018, 3.068, -14.921], [0.008, 8.564, -14.776], [-1.946, 4.78, -13.593], [1.973, 4.773, -13.592], [-1.966, 7.549, -13.183], [1.992, 7.549, -13.22], [0.012, 6.246, -13.138], [0.013, 0.509, -12.967], [0.012, 4.348, -11.661], [2.152, 3.462, -11.236], [-2.133, 3.458, -11.26], [-0.008, 1.545, -10.846], [0.008, 10.176, -10.133], [-0.004, 5.526, -9.672], [1.8, 7.085, -9.631], [-1.808, 7.084, -9.636], [0.001, 9.532, -7.774], [-0.0, 4.184, -7.699], [-1.9, 2.785, -7.61], [1.899, 2.784, -7.614], [-1.934, 6.813, -5.749], [1.934, 6.812, -5.748], [-3.846, 5.449, -5.81], [-0.0, 5.475, -5.754], [0.0, 9.519, -3.846], [0.0, 4.08, -3.846], [1.923, 2.72, -3.846], [-1.923, 2.72, -3.846], [-1.923, 6.8, -1.923], [1.923, 6.8, -1.923], [-3.846, 5.44, -1.923], [0.0, 5.44, -1.923], [0.0, 9.519, 0.0], [0.0, 4.08, 0.0], [-1.923, 8.159, 0.0], [-1.923, 2.72, 0.0], [-1.923, 6.8, 1.923], [1.923, 6.8, 1.923], [-3.846, 5.44, 1.923], [0.0, 5.44, 1.923], [0.0, 9.519, 3.846], [0.0, 4.08, 3.846], [-1.923, 8.159, 3.846], [-1.923, 2.72, 3.846], [-1.959, 6.754, 5.753], [1.948, 6.833, 5.775], [-3.881, 5.4, 5.798], [0.021, 5.502, 5.694], [0.021, 4.146, 7.563], [-1.876, 2.751, 7.711], [-1.97, 8.083, 7.683], [-0.023, 9.458, 7.754], [0.446, 5.41, 9.497], [2.29, 7.044, 9.766], [0.86, 1.879, 9.801], [-0.529, 7.522, 10.059], [-0.371, 10.163, 10.001], [-0.991, 3.673, 10.881], [1.414, 3.844, 11.121], [-2.33, 5.586, 11.291], [0.81, 7.346, 11.977], [2.784, 6.047, 12.439], [0.807, 2.056, 12.868], [-0.68, 5.882, 13.148], [-1.743, 3.502, 13.272], [-0.37, 9.325, 13.7], [0.891, 4.244, 13.916], [2.271, 6.494, 14.823], [-1.597, 7.296, 14.832], [-1.864, 4.9, 15.318], [0.348, 3.177, 16.259], [0.344, 5.843, 16.275], [0.2, 0.636, 16.53], [0.107, 8.442, 16.515], [-1.704, 4.092, 17.554], [2.138, 4.262, 17.745], [2.124, 6.994, 18.075], [-1.823, 7.154, 18.166], [0.056, 5.816, 19.091], [-3.578, 5.776, 19.326], [0.236, 8.517, 19.406], [0.144, 3.106, 19.473], [-1.701, 4.57, 20.605], [2.076, 4.498, 20.502], [2.081, 7.009, 20.816], [-1.712, 7.145, 20.964]]}}], "notes_on_the_results": {"notes": ["in all of its cells the two crystals have mixed, so the interface isn't abrupt: the barrier there is that of the mixed layer found, and not of the contact's own crystal and face, and the interface energy includes the heat of that reaction, as far as this thin cell and short search let it go", "the search could add or remove atoms at the chemical potentials given, as if from a reservoir, and the interface energy includes what that gained; had the two crystals been their only source, with pure elements left over, the same cells would give −0.10 J/m², or less if those elements reacted in turn"]}, "run_times": ["structure search with the learned potential PET-MAD, 4 runs (92 to 150 atoms): 449 to 654 s each on 16 vCPUs (AMD EPYC).", "r²SCAN relaxation in our DFT code, 2 runs (92 to 93 atoms): 69 to 178 s each on 16 vCPUs (AMD EPYC).", "r²SCAN single point in our DFT code (93 atoms): 448 s on 16 vCPUs (Intel Xeon).", "r²SCAN single point in our DFT code (92 atoms): 60 s on 16 vCPUs (AMD EPYC)."]}